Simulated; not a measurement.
{"pair": "V–Sr", "atomic_numbers": [23, 38], "series": ["Short-range repulsion between V and another atom", "Short-range repulsion between Sr and another atom"], "about": "The energy of two neutral atoms as they're pushed together, over that of the separate atoms in the same method. It sets how an ion scatters and slows in plasma etching, sputtering and implantation. Each value is that of the lowest electronic state found with the nuclei at rest. A real collision can be too fast to stay in that state, and can eject electrons, and in a solid the neighbours change the last few eV.", "method": "All-electron calculations in PySCF, spin-unrestricted, with scalar relativity (spin-free X2C), Gaussian nuclei, density fitting and no spin–orbit coupling. The basis is Dyall's uncontracted all-electron triple-zeta one, to which we added even-tempered diffuse functions, and d and f functions in its gaps. It has no counterpoise correction. Of the functionals, r²SCAN is the main one, and only ωB97M-V has a term for dispersion.", "search": "At each distance r²SCAN searched the spins and the numbers of filled σ, π, δ and φ orbitals, in the like double-zeta basis, with real orbitals and the symmetry C2v. It moved one electron at a time, tried the neighbouring distances' configurations and orbitals, and tried opposite spins on the two atoms. The other methods ranked up to twelve of its configurations within 2 eV of its lowest, in that basis. Its own lowest few and each of theirs were then run in the triple-zeta basis, where each method gives its lowest. They all start from r²SCAN's orbitals, so they can miss a state that it puts higher or lacks, as where Hartree–Fock would part the two spins further, or slide into another of the same symmetry. No solution's stability was tested, so one may be a saddle point, and too high. For each free atom, up to eight within 2 eV were run in every method. A d-block atom was also run from every high-spin filling of its s and d orbitals, and of their hybrids. Under about 100 eV, Hartree–Fock then made a like search of its own for the pair, and gives the lower of its two results. MP2 and CCSD(T) weren't run on that search's states.", "correlated_methods": "CCSD(T) is unrestricted MP2 in the triple-zeta basis, plus the difference between CCSD(T) and MP2 in the double-zeta one, without its highest empty orbitals. For the pair it's the lowest over the configurations that are lowest in r²SCAN, ωB97M-V or MP2. A run with an amplitude over 0.6 has broken down, and isn't counted, for the pair or for an atom. CCSD(T) also needs the same Hartree–Fock determinant in both bases. So under 100 eV it isn't given where a jump in the difference between their MP2 correlation energies suggests otherwise, as at about 0.2% of points. MP2 and CCSD(T) correlate the outer 33 of the 61 electrons, and are given only at distances where a gap still lies between those and the rest. In MP2 tests of four heavy pairs that freeze shallow shells, that raised the repulsion by up to 4% at 20 to 110 eV, and by up to 16% at a few eV.", "formulas": "ZBL, Kr–C and Molière aren't calculations of this pair. They're the general screened Coulomb formulas that simulators of sputtering and implantation use, with the last two on Firsov's screening length, as in SDTrimSP's manual (Mutzke et al., report IPP 2019-02).", "numerical_checks": "A sample of 89 pairs was searched again, about twice as widely. Atoms with open d shells are the hardest to search, and there is one such atom in 39 of those pairs, and two in 14. Of the sample's 1845 distances, the second search was over 0.05 eV lower at 5 (at worst by 0.08 eV, for Mg–La at 2.2 Å, or 4% of its energy of 2.11 eV), and the first at 4 (at worst by 0.12 eV, for Br–Zr at 2 Å, or 7.1% of its energy of -1.67 eV). At 24 test geometries of 12 pairs, a much finer grid, exact integrals on the same density, and dropping fewer nearly dependent functions each moved r²SCAN's repulsion by at most 0.004 eV, and at most 0.7%.", "lab_check": "This sort of pair hasn't been checked against measurements, which we have only for pairs of noble gases. Pairs of noble gases missed our check against 26 curves of 14 pairs, which were fitted to the scattering of fast beams between 1954 and 1974, and mostly come from one review (Leonas, Sov. Phys. Usp. 15, 266 (1973)). At the middles of those curves, from 0.4 to 78 eV, r²SCAN's closest approach is off by a mean 5.4% (the mark was 5%, the signed mean is +3.7% and the worst 13%), CCSD(T)'s by 5.4% and the ZBL formula's by 9.7%. In its changes between pairs, of a mean 0.61 Å, r²SCAN is off by 21% (the mark was a third), with the right sign in 219 of the 222 over 0.1 Å.", "doubts": ["CCSD(T) puts the free V atom's configuration that is lowest in r²SCAN 0.3 eV over another. So the two methods' curves end in unlike atoms, and r²SCAN's last few eV are less sure, as are the formulas' errors against them.", "Some of these results are doubtful; see the notes after them."], "free_atoms_in_r²SCAN": {"V": {"spin": 5, "highest_filled_level_eV": -2.8, "spin_in_other_methods": {"ωB97M-V": 3, "Hartree–Fock": 3, "CCSD(T)": 3}}, "Sr": {"spin": 0, "highest_filled_level_eV": -3.58}}, "energies_eV": [{"distance_Å": 0.25, "r²SCAN": 9174.2, "LDA": 9152.7, "PBE0": 9169.5, "ωB97M-V": 9174.6, "Hartree–Fock": 9185.8, "ZBL": 9268.6, "Kr–C": 9192.1, "Molière": 9172.6}, {"distance_Å": 0.3, "r²SCAN": 6054.1, "LDA": 6035.6, "PBE0": 6050.2, "ωB97M-V": 6054.7, "Hartree–Fock": 6064.4, "ZBL": 6020.8, "Kr–C": 6019.0, "Molière": 6211.2}, {"distance_Å": 0.35, "r²SCAN": 4143.0, "LDA": 4128.5, "PBE0": 4140.3, "ωB97M-V": 4144.1, "Hartree–Fock": 4152.0, "MP2": 4147.2, "CCSD(T)": 4148.3, "ZBL": 4081.5, "Kr–C": 4103.7, "Molière": 4402.1}, {"distance_Å": 0.4, "r²SCAN": 2838.1, "LDA": 2826.8, "PBE0": 2836.1, "ωB97M-V": 2839.1, "Hartree–Fock": 2844.2, "MP2": 2839.8, "CCSD(T)": 2841.0, "ZBL": 2860.7, "Kr–C": 2885.2, "Molière": 3222.1}, {"distance_Å": 0.45, "r²SCAN": 2016.2, "LDA": 2007.0, "PBE0": 2015.0, "ωB97M-V": 2017.4, "Hartree–Fock": 2022.0, "MP2": 2017.2, "CCSD(T)": 2018.4, "ZBL": 2059.6, "Kr–C": 2079.2, "Molière": 2413.9}, {"distance_Å": 0.5, "r²SCAN": 1482.5, "LDA": 1474.3, "PBE0": 1481.9, "ωB97M-V": 1483.9, "Hartree–Fock": 1489.1, "MP2": 1483.2, "CCSD(T)": 1484.8, "ZBL": 1515.7, "Kr–C": 1529.2, "Molière": 1839.9}, {"distance_Å": 0.6, "r²SCAN": 854.8, "LDA": 847.8, "PBE0": 854.6, "ωB97M-V": 856.1, "Hartree–Fock": 863.5, "MP2": 854.4, "CCSD(T)": 857.0, "ZBL": 864.5, "Kr–C": 869.1, "Molière": 1108.6}, {"distance_Å": 0.7, "r²SCAN": 514.9, "LDA": 509.4, "PBE0": 515.0, "ωB97M-V": 516.1, "Hartree–Fock": 523.2, "MP2": 514.4, "CCSD(T)": 516.9, "ZBL": 519.5, "Kr–C": 520.1, "Molière": 690.6}, {"distance_Å": 0.8, "r²SCAN": 314.5, "LDA": 309.9, "PBE0": 314.6, "ωB97M-V": 315.4, "Hartree–Fock": 322.4, "MP2": 313.8, "CCSD(T)": 316.1, "ZBL": 324.5, "Kr–C": 323.6, "Molière": 440.0}, {"distance_Å": 0.9, "r²SCAN": 193.7, "LDA": 189.6, "PBE0": 194.0, "ωB97M-V": 194.9, "Hartree–Fock": 202.6, "MP2": 192.6, "CCSD(T)": 195.3, "ZBL": 208.8, "Kr–C": 207.4, "Molière": 285.0}, {"distance_Å": 1.0, "r²SCAN": 123.9, "LDA": 120.3, "PBE0": 124.2, "ωB97M-V": 125.2, "Hartree–Fock": 131.5, "MP2": 123.1, "CCSD(T)": 125.5, "ZBL": 137.8, "Kr–C": 135.9, "Molière": 187.0}, {"distance_Å": 1.1, "r²SCAN": 79.55, "LDA": 76.74, "PBE0": 79.97, "ωB97M-V": 80.79, "Hartree–Fock": 87.17, "MP2": 78.85, "CCSD(T)": 81.14, "ZBL": 92.77, "Kr–C": 90.64, "Molière": 123.9}, {"distance_Å": 1.2, "r²SCAN": 51.96, "LDA": 49.17, "PBE0": 52.16, "ωB97M-V": 52.77, "Hartree–Fock": 58.71, "MP2": 50.83, "CCSD(T)": 53.22, "ZBL": 63.63, "Kr–C": 61.27, "Molière": 82.82}, {"distance_Å": 1.3, "r²SCAN": 34.04, "LDA": 31.46, "PBE0": 34.27, "ωB97M-V": 34.84, "Hartree–Fock": 40.26, "MP2": 33.46, "CCSD(T)": 35.56, "ZBL": 44.37, "Kr–C": 41.86, "Molière": 55.74}, {"distance_Å": 1.4, "r²SCAN": 22.32, "LDA": 19.95, "PBE0": 22.6, "ωB97M-V": 23.13, "Hartree–Fock": 28.06, "MP2": 21.77, "CCSD(T)": 23.86, "ZBL": 31.41, "Kr–C": 28.84, "Molière": 37.74}, {"distance_Å": 1.5, "r²SCAN": 14.62, "LDA": 12.44, "PBE0": 14.94, "ωB97M-V": 15.43, "Hartree–Fock": 19.83, "MP2": 14.25, "CCSD(T)": 15.96, "ZBL": 22.55, "Kr–C": 20.01, "Molière": 25.68}, {"distance_Å": 1.6, "r²SCAN": 9.389, "LDA": 7.606, "PBE0": 9.826, "ωB97M-V": 10.39, "Hartree–Fock": 14.2, "MP2": 9.355, "CCSD(T)": 10.59, "ZBL": 16.4, "Kr–C": 13.96, "Molière": 17.55}, {"distance_Å": 1.8, "r²SCAN": 3.669, "LDA": 2.404, "PBE0": 4.188, "ωB97M-V": 4.715, "Hartree–Fock": 7.806, "MP2": 4.404, "CCSD(T)": 4.842, "ZBL": 8.973, "Kr–C": 6.887, "Molière": 8.294}, {"distance_Å": 2.0, "r²SCAN": 1.232, "LDA": 0.228, "PBE0": 1.775, "ωB97M-V": 2.239, "Hartree–Fock": 4.84, "MP2": 2.093, "CCSD(T)": 2.382, "ZBL": 5.106, "Kr–C": 3.446, "Molière": 3.968}, {"distance_Å": 2.2, "r²SCAN": 0.114, "LDA": -0.689, "PBE0": 0.668, "ωB97M-V": 1.116, "Hartree–Fock": 3.214, "MP2": 1.328, "CCSD(T)": 1.311, "ZBL": 2.999, "Kr–C": 1.743, "Molière": 1.918}, {"distance_Å": 2.4, "r²SCAN": -0.407, "LDA": -1.076, "PBE0": 0.142, "ωB97M-V": 0.601, "Hartree–Fock": 2.12, "MP2": 0.672, "CCSD(T)": 0.744, "ZBL": 1.806, "Kr–C": 0.889, "Molière": 0.934}, {"distance_Å": 2.6, "r²SCAN": -0.609, "LDA": -1.175, "PBE0": -0.068, "ωB97M-V": 0.412, "Hartree–Fock": 1.416, "MP2": 1.097, "CCSD(T)": 0.593, "ZBL": 1.109, "Kr–C": 0.457, "Molière": 0.458}], "closest_approach": {"about": "The turning point of a head-on collision with that energy in the centre-of-mass frame, by interpolating each method's energies.", "values": [{"energy_eV": 1, "distance_Å": {"r²SCAN": 2.031, "LDA": 1.908, "PBE0": 2.123, "ωB97M-V": 2.233, "CCSD(T)": 2.286, "ZBL": 2.644, "Kr–C": 2.365, "Molière": 2.381}, "formulas'_errors_in_%_of_r²SCAN's_distance": {"ZBL": 30.2, "Kr–C": 16.5, "Molière": 17.2}, "of_the_methods_but_Hartree–Fock": {"spread_in_%_of_r²SCAN's_distance": 18.6, "against_ZBL": "all stop the atoms closer together"}}, {"energy_eV": 3, "distance_Å": {"r²SCAN": 1.841, "LDA": 1.766, "PBE0": 1.879, "ωB97M-V": 1.92, "Hartree–Fock": 2.233, "MP2": 1.897, "CCSD(T)": 1.932, "ZBL": 2.2, "Kr–C": 2.04, "Molière": 2.077}, "formulas'_errors_in_%_of_r²SCAN's_distance": {"ZBL": 19.5, "Kr–C": 10.8, "Molière": 12.8}, "of_the_methods_but_Hartree–Fock": {"spread_in_%_of_r²SCAN's_distance": 9.0, "against_ZBL": "all stop the atoms closer together"}}, {"energy_eV": 10, "distance_Å": {"r²SCAN": 1.586, "LDA": 1.545, "PBE0": 1.596, "ωB97M-V": 1.61, "Hartree–Fock": 1.713, "MP2": 1.584, "CCSD(T)": 1.614, "ZBL": 1.763, "Kr–C": 1.694, "Molière": 1.75}, "formulas'_errors_in_%_of_r²SCAN's_distance": {"ZBL": 11.2, "Kr–C": 6.8, "Molière": 10.3}, "of_the_methods_but_Hartree–Fock": {"spread_in_%_of_r²SCAN's_distance": 4.4, "against_ZBL": "all stop the atoms closer together"}}, {"energy_eV": 30, "distance_Å": {"r²SCAN": 1.33, "LDA": 1.311, "PBE0": 1.332, "ωB97M-V": 1.336, "Hartree–Fock": 1.381, "MP2": 1.326, "CCSD(T)": 1.343, "ZBL": 1.414, "Kr–C": 1.389, "Molière": 1.459}, "formulas'_errors_in_%_of_r²SCAN's_distance": {"ZBL": 6.3, "Kr–C": 4.5, "Molière": 9.7}, "of_the_methods_but_Hartree–Fock": {"spread_in_%_of_r²SCAN's_distance": 2.4, "against_ZBL": "all stop the atoms closer together"}}, {"energy_eV": 100, "distance_Å": {"r²SCAN": 1.048, "LDA": 1.041, "PBE0": 1.049, "ωB97M-V": 1.051, "Hartree–Fock": 1.066, "MP2": 1.046, "CCSD(T)": 1.052, "ZBL": 1.081, "Kr–C": 1.075, "Molière": 1.153}, "formulas'_errors_in_%_of_r²SCAN's_distance": {"ZBL": 3.1, "Kr–C": 2.6, "Molière": 10.0}, "of_the_methods_but_Hartree–Fock": {"spread_in_%_of_r²SCAN's_distance": 1.0, "against_ZBL": "all stop the atoms closer together"}}, {"energy_eV": 300, "distance_Å": {"r²SCAN": 0.81, "LDA": 0.807, "PBE0": 0.81, "ωB97M-V": 0.81, "Hartree–Fock": 0.815, "MP2": 0.809, "CCSD(T)": 0.811, "ZBL": 0.817, "Kr–C": 0.817, "Molière": 0.888}, "formulas'_errors_in_%_of_r²SCAN's_distance": {"ZBL": 1.0, "Kr–C": 0.9, "Molière": 9.7}, "of_the_methods_but_Hartree–Fock": {"spread_in_%_of_r²SCAN's_distance": 0.5, "against_ZBL": "all stop the atoms closer together"}}, {"energy_eV": 1000, "distance_Å": {"r²SCAN": 0.57, "LDA": 0.569, "PBE0": 0.57, "ωB97M-V": 0.571, "Hartree–Fock": 0.572, "MP2": 0.57, "CCSD(T)": 0.571, "ZBL": 0.573, "Kr–C": 0.574, "Molière": 0.621}, "formulas'_errors_in_%_of_r²SCAN's_distance": {"ZBL": 0.5, "Kr–C": 0.7, "Molière": 8.9}, "of_the_methods_but_Hartree–Fock": {"spread_in_%_of_r²SCAN's_distance": 0.3, "against_ZBL": "all stop the atoms closer together"}}, {"energy_eV": 3000, "distance_Å": {"r²SCAN": 0.3924, "LDA": 0.3918, "PBE0": 0.3923, "ωB97M-V": 0.3924, "Hartree–Fock": 0.3927, "MP2": 0.3924, "CCSD(T)": 0.3925, "ZBL": 0.3931, "Kr–C": 0.3943, "Molière": 0.412}, "formulas'_errors_in_%_of_r²SCAN's_distance": {"ZBL": 0.2, "Kr–C": 0.5, "Molière": 5.0}, "of_the_methods_but_Hartree–Fock": {"spread_in_%_of_r²SCAN's_distance": 0.2, "against_ZBL": "all stop the atoms closer together"}}]}, "momentum_transfer_cross_section": {"about": "The classical scattering integral of 1 − cos θ over the impact area, at that energy in the centre-of-mass frame, by our own quadrature. A calculated curve counts only where it's positive, so the pair's attraction is left out. The nuclear stopping is the energy that the moving atom loses to one at rest, integrated over the impact area, and so is that area times half its loss in a head-on collision. It's for the elements' mean masses, and leaves out electronic stopping.", "values": [{"energy_eV": 100, "area_Å²": {"r²SCAN": 4.02, "LDA": 3.96, "PBE0": 4.02, "ωB97M-V": 4.03, "ZBL": 4.32, "Kr–C": 4.27, "Molière": 4.83}, "formulas'_errors_in_%_of_r²SCAN's_area": {"ZBL": 7.6, "Kr–C": 6.2, "Molière": 20.3}, "nuclear_stopping": {"V on Sr": {"energy_in_the_laboratory_eV": 158, "eV_Å²": {"r²SCAN": 296.0, "ZBL": 318.0}}, "Sr on V": {"energy_in_the_laboratory_eV": 272, "eV_Å²": {"r²SCAN": 508.0, "ZBL": 547.0}}}}, {"energy_eV": 300, "area_Å²": {"r²SCAN": 2.46, "LDA": 2.44, "PBE0": 2.46, "ωB97M-V": 2.47, "ZBL": 2.55, "Kr–C": 2.54, "Molière": 2.98}, "formulas'_errors_in_%_of_r²SCAN's_area": {"ZBL": 3.3, "Kr–C": 3.2, "Molière": 20.9}, "nuclear_stopping": {"V on Sr": {"energy_in_the_laboratory_eV": 474, "eV_Å²": {"r²SCAN": 544.0, "ZBL": 562.0}}, "Sr on V": {"energy_in_the_laboratory_eV": 816, "eV_Å²": {"r²SCAN": 935.0, "ZBL": 966.0}}}}, {"energy_eV": 1000, "area_Å²": {"r²SCAN": 1.3, "LDA": 1.29, "PBE0": 1.3, "ωB97M-V": 1.3, "ZBL": 1.31, "Kr–C": 1.31, "Molière": 1.55}, "formulas'_errors_in_%_of_r²SCAN's_area": {"ZBL": 0.4, "Kr–C": 0.7, "Molière": 19.3}, "nuclear_stopping": {"V on Sr": {"energy_in_the_laboratory_eV": 1581, "eV_Å²": {"r²SCAN": 957.0, "ZBL": 960.0}}, "Sr on V": {"energy_in_the_laboratory_eV": 2720, "eV_Å²": {"r²SCAN": 1650.0, "ZBL": 1650.0}}}}, {"energy_eV": 3000, "area_Å²": {"r²SCAN": 0.638, "LDA": 0.636, "PBE0": 0.638, "ωB97M-V": 0.639, "ZBL": 0.644, "Kr–C": 0.649, "Molière": 0.737}, "formulas'_errors_in_%_of_r²SCAN's_area": {"ZBL": 0.9, "Kr–C": 1.6, "Molière": 15.5}, "nuclear_stopping": {"V on Sr": {"energy_in_the_laboratory_eV": 4744, "eV_Å²": {"r²SCAN": 1410.0, "ZBL": 1420.0}}, "Sr on V": {"energy_in_the_laboratory_eV": 8160, "eV_Å²": {"r²SCAN": 2420.0, "ZBL": 2440.0}}}}]}, "electronic_states": {"about": "In r²SCAN. The screening is the energy as a share of the bare nuclei's repulsion. The spin is the excess of electrons with one spin over those with the other, or 2S. Where S² is well over S(S + 1), the determinant mixes several spin states, and its spin needn't be the true ground state's. Other methods' spins are given where their lowest configuration's differs. A dipole is positive if the second atom's end is. The next configuration's energy is over the lowest's, and is given only where one that was run lies within 1 eV. It has to differ in its numbers of σ, π, δ or φ electrons, or of doubly filled orbitals.", "values": [{"distance_Å": 0.25, "screening": 0.182, "electrons": "25 σ, 24 π, 12 δ", "spin": 1, "S²": 0.76, "highest_filled_level_eV": -3.83, "dipole_D": 0.95, "starts_tried": 15}, {"distance_Å": 0.3, "screening": 0.144, "electrons": "26 σ, 24 π, 11 δ", "spin": 1, "S²": 0.75, "highest_filled_level_eV": -4.61, "dipole_D": 1.64, "spin_in_other_methods": {"Hartree–Fock": 5}, "next_configuration_eV": 0.22, "starts_tried": 25}, {"distance_Å": 0.35, "screening": 0.115, "electrons": "27 σ, 25 π, 9 δ", "spin": 3, "S²": 3.76, "highest_filled_level_eV": -3.82, "dipole_D": 1.74, "next_configuration_eV": 0.43, "starts_tried": 24}, {"distance_Å": 0.4, "screening": 0.0902, "electrons": "27 σ, 26 π, 8 δ", "spin": 3, "S²": 3.76, "highest_filled_level_eV": -4.51, "dipole_D": 1.69, "next_configuration_eV": 0.5, "starts_tried": 19}, {"distance_Å": 0.45, "screening": 0.0721, "electrons": "27 σ, 26 π, 8 δ", "spin": 3, "S²": 3.76, "highest_filled_level_eV": -4.27, "dipole_D": 0.53, "next_configuration_eV": 0.96, "starts_tried": 17}, {"distance_Å": 0.5, "screening": 0.0589, "electrons": "27 σ, 26 π, 8 δ", "spin": 3, "S²": 3.76, "highest_filled_level_eV": -3.72, "dipole_D": -1.11, "spin_in_other_methods": {"LDA": 1}, "next_configuration_eV": 0.08, "starts_tried": 18}, {"distance_Å": 0.6, "screening": 0.0408, "electrons": "26 σ, 27 π, 8 δ", "spin": 1, "S²": 0.76, "highest_filled_level_eV": -4.8, "dipole_D": 2.59, "next_configuration_eV": 0.17, "starts_tried": 10}, {"distance_Å": 0.7, "screening": 0.0286, "electrons": "25 σ, 28 π, 8 δ", "spin": 1, "S²": 0.76, "highest_filled_level_eV": -4.39, "dipole_D": 2.33, "starts_tried": 7}, {"distance_Å": 0.8, "screening": 0.02, "electrons": "25 σ, 28 π, 8 δ", "spin": 1, "S²": 0.76, "highest_filled_level_eV": -5.18, "dipole_D": 1.34, "starts_tried": 8}, {"distance_Å": 0.9, "screening": 0.0139, "electrons": "26 σ, 27 π, 8 δ", "spin": 1, "S²": 0.76, "highest_filled_level_eV": -4.66, "dipole_D": 0.66, "next_configuration_eV": 0.96, "starts_tried": 17}, {"distance_Å": 1.0, "screening": 0.00984, "electrons": "27 σ, 26 π, 8 δ", "spin": 3, "S²": 3.76, "highest_filled_level_eV": -3.9, "dipole_D": 0.17, "next_configuration_eV": 0.05, "starts_tried": 27}, {"distance_Å": 1.1, "screening": 0.00695, "electrons": "28 σ, 26 π, 7 δ", "spin": 3, "S²": 3.76, "highest_filled_level_eV": -3.52, "dipole_D": -0.04, "next_configuration_eV": 0.5, "starts_tried": 23}, {"distance_Å": 1.2, "screening": 0.00495, "electrons": "28 σ, 26 π, 7 δ", "spin": 3, "S²": 3.76, "highest_filled_level_eV": -2.61, "dipole_D": 0.12, "spin_in_other_methods": {"Hartree–Fock": 5}, "next_configuration_eV": 0.02, "starts_tried": 23}, {"distance_Å": 1.3, "screening": 0.00352, "electrons": "28 σ, 27 π, 6 δ", "spin": 3, "S²": 3.77, "highest_filled_level_eV": -2.7, "dipole_D": 0.16, "spin_in_other_methods": {"Hartree–Fock": 5}, "next_configuration_eV": 0.28, "starts_tried": 22}, {"distance_Å": 1.4, "screening": 0.00248, "electrons": "28 σ, 27 π, 6 δ", "spin": 3, "S²": 3.79, "highest_filled_level_eV": -2.43, "dipole_D": 0.46, "spin_in_other_methods": {"Hartree–Fock": 5, "MP2": 1, "CCSD(T)": 1}, "next_configuration_eV": 0.43, "starts_tried": 18}, {"distance_Å": 1.5, "screening": 0.00174, "electrons": "28 σ, 27 π, 6 δ", "spin": 3, "S²": 3.81, "highest_filled_level_eV": -2.25, "dipole_D": 0.86, "spin_in_other_methods": {"Hartree–Fock": "5, though it failed on another state, which may be lower", "MP2": "1, though it failed on another state, which may be lower", "CCSD(T)": "1, though it failed on another state, which may be lower"}, "next_configuration_eV": 0.08, "starts_tried": 18}, {"distance_Å": 1.6, "screening": 0.00119, "electrons": "29 σ, 26 π, 6 δ", "spin": 5, "S²": 8.78, "highest_filled_level_eV": -2.84, "dipole_D": 3.47, "spin_in_other_methods": {"LDA": 3, "ωB97M-V": 3, "MP2": 3}, "next_configuration_eV": 0.21, "starts_tried": 20}, {"distance_Å": 1.8, "screening": 0.000525, "electrons": "29 σ, 26 π, 6 δ", "spin": 5, "S²": 8.83, "highest_filled_level_eV": -3.2, "dipole_D": 3.38, "next_configuration_eV": 0.7, "starts_tried": 16}, {"distance_Å": 2.0, "screening": 0.000196, "electrons": "29 σ, 26 π, 6 δ", "spin": 5, "S²": 8.98, "highest_filled_level_eV": -3.35, "dipole_D": 2.81, "next_configuration_eV": 0.62, "starts_tried": 17}, {"distance_Å": 2.2, "screening": 1.99e-05, "electrons": "29 σ, 26 π, 6 δ", "spin": 5, "S²": 9.15, "highest_filled_level_eV": -3.2, "dipole_D": 1.48, "next_configuration_eV": 0.41, "starts_tried": 18}, {"distance_Å": 2.4, "screening": -7.77e-05, "electrons": "29 σ, 26 π, 6 δ", "spin": 5, "S²": 9.24, "highest_filled_level_eV": -2.91, "dipole_D": 0.58, "next_configuration_eV": 0.34, "starts_tried": 23}, {"distance_Å": 2.6, "screening": -0.000126, "electrons": "29 σ, 26 π, 6 δ", "spin": 5, "S²": 9.3, "highest_filled_level_eV": -2.67, "dipole_D": 0.19, "spin_in_other_methods": {"Hartree–Fock": 3}, "next_configuration_eV": 0.3, "starts_tried": 24}]}, "convergence_with_the_basis": [{"distance_Å": 0.4, "r²SCAN_eV": {"double_zeta": 2864.2, "triple_zeta": 2838.1, "quadruple_zeta": 2836.7}, "triple_over_quadruple_in_%": 0.1}, {"distance_Å": 0.8, "r²SCAN_eV": {"double_zeta": 317.8, "triple_zeta": 314.5, "quadruple_zeta": 313.7}, "triple_over_quadruple_in_%": 0.2}, {"distance_Å": 1.3, "r²SCAN_eV": {"double_zeta": 34.41, "triple_zeta": 34.04, "quadruple_zeta": 33.96}, "triple_over_quadruple_in_%": 0.2}, {"distance_Å": 1.8, "r²SCAN_eV": {"double_zeta": 3.674, "triple_zeta": 3.669, "quadruple_zeta": 3.639}, "triple_over_quadruple_in_%": 0.8}], "against_VASP": {"about": "How close VASP's PAW files can come. These are other runs than those above: r²SCAN without spin and with Fermi smearing of 0.3 eV, for the pair and its atoms, so that both codes treat spin and occupations alike. The values are free energies. VASP had its PBE-made files, a cubic box of 11 Å and the stated cutoff. Its error is against PySCF with all electrons, and includes those of its frozen cores, its overlapping spheres, its cutoff and its box, and that of PySCF's basis. The box's reached 3.5% in tests with Cs, at 3 eV. VASP's error is given as a percentage only where the all-electron repulsion is over 3 eV. A null is a run that didn't converge or finish, as VASP's may not where its spheres overlap far.", "values": [{"distance_Å": 0.9, "all_electrons_eV": 191.1, "VASP_eV": {"V and Sr_sv at 400 eV": 139.0, "V_pv and Sr_sv at 400 eV": 202.1, "V_sv_GW and Sr_sv_GW at 900 eV": 217.3}, "error_in_%": {"V and Sr_sv at 400 eV": -27.3, "V_pv and Sr_sv at 400 eV": 5.7, "V_sv_GW and Sr_sv_GW at 900 eV": 13.7}}, {"distance_Å": 1.0, "all_electrons_eV": 121.8, "VASP_eV": {"V and Sr_sv at 400 eV": 94.11, "V_pv and Sr_sv at 400 eV": 137.7, "V_sv_GW and Sr_sv_GW at 900 eV": 141.7}, "error_in_%": {"V and Sr_sv at 400 eV": -22.7, "V_pv and Sr_sv at 400 eV": 13.0, "V_sv_GW and Sr_sv_GW at 900 eV": 16.3}}, {"distance_Å": 1.1, "all_electrons_eV": 77.7, "VASP_eV": {"V and Sr_sv at 400 eV": 65.12, "V_pv and Sr_sv at 400 eV": 95.93, "V_sv_GW and Sr_sv_GW at 900 eV": 91.42}, "error_in_%": {"V and Sr_sv at 400 eV": -16.2, "V_pv and Sr_sv at 400 eV": 23.5, "V_sv_GW and Sr_sv_GW at 900 eV": 17.7}}, {"distance_Å": 1.2, "all_electrons_eV": 49.87, "VASP_eV": {"V and Sr_sv at 400 eV": 45.76, "V_pv and Sr_sv at 400 eV": 65.25, "V_sv_GW and Sr_sv_GW at 900 eV": 57.92}, "error_in_%": {"V and Sr_sv at 400 eV": -8.2, "V_pv and Sr_sv at 400 eV": 30.8, "V_sv_GW and Sr_sv_GW at 900 eV": 16.1}}, {"distance_Å": 1.3, "all_electrons_eV": 31.95, "VASP_eV": {"V and Sr_sv at 400 eV": 31.77, "V_pv and Sr_sv at 400 eV": 42.3, "V_sv_GW and Sr_sv_GW at 900 eV": 35.69}, "error_in_%": {"V and Sr_sv at 400 eV": -0.6, "V_pv and Sr_sv at 400 eV": 32.4, "V_sv_GW and Sr_sv_GW at 900 eV": 11.7}}, {"distance_Å": 1.4, "all_electrons_eV": 20.2, "VASP_eV": {"V and Sr_sv at 400 eV": 21.29, "V_pv and Sr_sv at 400 eV": 26.15, "V_sv_GW and Sr_sv_GW at 900 eV": 21.42}, "error_in_%": {"V and Sr_sv at 400 eV": 5.4, "V_pv and Sr_sv at 400 eV": 29.5, "V_sv_GW and Sr_sv_GW at 900 eV": 6.1}}, {"distance_Å": 1.5, "all_electrons_eV": 12.45, "VASP_eV": {"V and Sr_sv at 400 eV": 13.68, "V_pv and Sr_sv at 400 eV": 15.57, "V_sv_GW and Sr_sv_GW at 900 eV": 12.63}, "error_in_%": {"V and Sr_sv at 400 eV": 9.9, "V_pv and Sr_sv at 400 eV": 25.0, "V_sv_GW and Sr_sv_GW at 900 eV": 1.4}}, {"distance_Å": 1.6, "all_electrons_eV": 7.378, "VASP_eV": {"V and Sr_sv at 400 eV": 8.393, "V_pv and Sr_sv at 400 eV": 8.991, "V_sv_GW and Sr_sv_GW at 900 eV": 7.314}, "error_in_%": {"V and Sr_sv at 400 eV": 13.8, "V_pv and Sr_sv at 400 eV": 21.9, "V_sv_GW and Sr_sv_GW at 900 eV": -0.9}}, {"distance_Å": 1.8, "all_electrons_eV": 2.068, "VASP_eV": {"V and Sr_sv at 400 eV": 2.602, "V_pv and Sr_sv at 400 eV": 2.6, "V_sv_GW and Sr_sv_GW at 900 eV": 2.059}}, {"distance_Å": 2.0, "all_electrons_eV": 0.092, "VASP_eV": {"V and Sr_sv at 400 eV": 0.31, "V_pv and Sr_sv at 400 eV": 0.292, "V_sv_GW and Sr_sv_GW at 900 eV": 0.098}}, {"distance_Å": 2.2, "all_electrons_eV": -0.618, "VASP_eV": {"V and Sr_sv at 400 eV": -0.558, "V_pv and Sr_sv at 400 eV": -0.548, "V_sv_GW and Sr_sv_GW at 900 eV": -0.624}}]}, "notes_on_the_results": {"doubts": ["At 1.3, 1.8, 2, 2.2, 2.6 Å a coupled-cluster amplitude is over 0.25, so one determinant describes the pair poorly, and MP2 and CCSD(T) are less sure there.", "At 1.5 Å MP2 is over 1.5 eV and over 10% from CCSD(T), so its second order isn't enough there."]}, "run_times": ["a free atom's levels in PySCF, in r²SCAN and then Hartree–Fock, to choose its frozen core, 2 runs (1 atoms): 3 to 5 s each on 16 vCPUs (AMD EPYC).", "all-electron runs of a free atom in PySCF: a search of its configurations in r²SCAN, and then LDA, PBE0, ωB97M-V, Hartree–Fock, MP2 and CCSD(T), 2 runs (1 atoms): 43 to 179 s each on 16 vCPUs (AMD EPYC).", "all-electron runs of the pair at each distance in PySCF: a search of its configurations in r²SCAN, and then LDA, PBE0, ωB97M-V, Hartree–Fock, MP2 and CCSD(T) (2 atoms): 6,499 s on 32 vCPUs (AMD EPYC).", "a search of the pair's configurations, in all-electron Hartree–Fock in PySCF (2 atoms): 2,624 s on 16 vCPUs (Intel Xeon).", "all-electron runs of a free atom in PySCF, from each high-spin filling of its s and d orbitals: r²SCAN, LDA, PBE0, ωB97M-V, Hartree–Fock, MP2 and CCSD(T) (1 atoms): 87 s on 16 vCPUs (Intel Xeon).", "all-electron r²SCAN single points without spin in PySCF, of the pair and its atoms (2 atoms): 168 s on 16 vCPUs (AMD EPYC)."]}